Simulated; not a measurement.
{"formula": "Tl2SeBr4Cl2", "space_group": "I4/mmm", "property": "effective masses", "method": {"name": "r²SCAN+rVV10 without spin–orbit coupling or phonons, as the bare bands' conductivity masses, averaged over each edge's carriers at 300 K", "program": "The DFT code and BoltzTraP2 26.3.1", "known_error": "In our tests against HSE06 with spin–orbit coupling, r²SCAN's mean masses were 8% off for the electrons of 12 semiconductors and 13% off for the holes of nine, which were mostly too light."}, "notes": ["A carrier's mass is the harmonic mean over directions.", "The distance to the next band is the least at one k-point, among the states within 0.1 eV of the edge.", "Spin–orbit coupling on its heavy atoms can change the masses markedly.", "Coordinates of k are in the reciprocal axes of the conventional cell.", "The remaining notes are on the crystal's structure and ground state.", "Without spin–orbit coupling, the gap in r²SCAN+rVV10 of a halide of Tl or Pb is typically about 10% too narrow."], "values": {"electron_mass_mₑ": 0.41, "electron_masses_by_direction_mₑ": {"in the ab plane": 0.37, "along c": 0.57}, "electron_density_of_states_mass_mₑ": 1.1, "effective_density_of_conduction_states_at_300_K_per_cm3": 2.8e+19, "conduction_bottom_at": "zone-boundary point k = (0.5, 0, 0.5)", "distance_to_the_next_conduction_band_eV": 1.14, "hole_mass_mₑ": 1.6, "hole_masses_by_direction_mₑ": {"in the ab plane": 1.2, "along c": 3.7}, "hole_density_of_states_mass_mₑ": 5.2, "effective_density_of_valence_states_at_300_K_per_cm3": 3e+20, "valence_top_at": "near k = (0.39, 0.39, 0.05)", "distance_to_the_next_valence_band_eV": 0.0}, "structure": {"cell": {"a": 7.264, "c": 9.838}, "sites": [["Tl", "4d", 0, 0.5, 0.25], ["Se", "2a", 0, 0, 0], ["Br", "8h", 0.2503, 0.2503, 0], ["Cl", "4e", 0, 0, 0.2444]], "relaxed_in": "r²SCAN+rVV10", "starting_structure": "a calculated one, made by putting other elements into a structure from the Materials Project or the Crystallography Open Database and relaxing it with the learned potential PET-OMat"}, "ground_state": {"method": "r²SCAN+rVV10", "program": "dft", "energy_above_hull_meV_per_atom": 2, "magnetic_order": "none"}, "notes_on_the_results": {"notes": ["The remaining notes are on the crystal's structure and ground state.", "The crystal's relaxation began in space group I4/m with 9 atoms in the primitive cell, and ended within 0.03 Å of the higher symmetry of space group I4/mmm."]}, "run_times": {"this_property": ["r²SCAN+rVV10 single point with band energies, 2 runs (9 atoms, 4×4×4 k-mesh): 6 s (bands at 32 k-points) and 6 s (bands at 1 k-point) on 4 vCPUs (AMD EPYC).", "r²SCAN+rVV10 single point with band energies, 5 runs (9 atoms, 4×4×4 k-mesh): from 7 s (bands at 265 k-points) to 11 s (bands at 320 k-points) on 16 vCPUs (AMD EPYC), summing to 45 s.", "BoltzTraP2, band interpolation and Boltzmann transport (9 atoms, 4 bands, 742 irreducible k-points): 16 s on 4 vCPUs (Intel Xeon).", "Together these used 14 vCPU-minutes."]}}